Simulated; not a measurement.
{"formula": "Sr2FeO3", "space_group": "Immm", "property": "magnetic ordering temperature, exchange couplings and magnons", "method": {"name": "r²SCAN linear response, with a classical Monte Carlo", "program": "The DFT code and UppASD 6.0.2"}, "notes": ["The spins are turned slightly, with all the electrons free to relax, and the energy is mapped on E = −Σ J e·e over pairs of unit vectors, so a positive J favours parallel spins.", "The response leaves out the U with which the crystal was relaxed.", "The Curie–Weiss temperature is much rougher than an ordering temperature, and can have the wrong sign where couplings compete.", "A coupling's neighbours are the number of such pairs that an atom of its first site has, on average.", "With the same couplings, quantum spins S would have mean-field and Curie–Weiss temperatures (S + 1)/S times as large as these classical ones.", "An element's sites are numbered as they come in the structure.", "The remaining notes are on the crystal's structure and ground state.", "In our tests on oxides, the gap in r²SCAN with a U missed measured ones by 0.5 eV on average, and was about as often too wide as too narrow.", "r²SCAN+U can choose the wrong magnetic order, or give one to a crystal that really has none."], "caution": "Some of these results are doubtful; see the notes after them.", "values": {"neel_temperature_K": 147, "mean_field_temperature_K": 423, "curie_weiss_temperature_K": -371, "model_keeps_the_order": true, "magnon_bandwidth_meV": 58, "fastest_magnon_speed_km_per_s": 30, "mean_spins_with_what_they_induce_μB": {"Fe": 3.92}, "chief_couplings": [{"pair": "Fe–Fe", "distance_Å": 3.53, "neighbours": 2, "spins": "opposed", "J_meV": -9.1}, {"pair": "Fe–Fe", "distance_Å": 3.94, "neighbours": 2, "spins": "opposed", "J_meV": -42.6}, {"pair": "Fe–Fe", "distance_Å": 5.29, "neighbours": 4, "spins": "parallel", "J_meV": 1.4}, {"pair": "Fe–Fe", "distance_Å": 6.99, "neighbours": 8, "spins": "half opposed", "J_meV": 0.04}]}, "measured": ["Measured on Sr2FeO3 (phase not stated): Néel temperature 179 K."], "structure": {"cell": {"a": 3.533, "b": 3.942, "c": 12.936}, "sites": [["Sr", "4i", 0, 0, 0.3504], ["Fe", "2a", 0, 0, 0], ["O", "2d", 0.5, 0, 0.5], ["O", "4i", 0, 0, 0.1571]], "relaxed_in": "r²SCAN+U (U = 2.5 eV on Fe)", "starting_structure": "a calculated one from the Materials Project"}, "ground_state": {"method": "r²SCAN+U", "program": "dft", "energy_above_hull_meV_per_atom": 6, "magnetic_order": "antiferromagnetic"}, "notes_on_the_results": {"notes": ["In this calculation it is an insulator. The moment on O2 (0.12 μB) counts as induced, and not as a spin. Induced moments are by Hirshfeld's partitioning.", "All of one atom's couplings add up to: Fe +109 meV. In such a sum each counts as positive where it favours this order. The model fades them out between 7 and 14 Å, and each sum is of the faded ones, though the chief couplings are given whole. In the model, parallel spins lie 103 meV per spin above this order, with the structure held.", "In the model this order is stable against every small turn, so no spiral, canting or other order lies lower.", "In one direction its order has next to no stiffness, since its layers or chains are hardly coupled or since couplings cancel, and a lone layer or chain of such spins never quite orders. So the Monte Carlo's figure is only an estimate: the temperature at which the order spreads across the finite sample that was simulated, or across one of its layers. Whether and where the real crystal orders would depend on its anisotropy and on quantum fluctuations, which are left out.", "The magnons are from linear spin-wave theory without anisotropy. The long waves' speed in the slowest direction couldn't be settled.", "The response is on a k-mesh of 108 points, with a smearing of 0.05 eV.", "For Cr, Mn, Fe and Ni, r²SCAN's couplings are usually too strong (judging by Alaei et al., arXiv:2504.15764). Classical spins order too low, which partly hides that in the temperature.", "The remaining notes are on the crystal's structure and ground state.", "The lowest calculated mixture of competing phases rests on the fitted energy of Fe, with which that metal's compounds are usually off by 0.1 eV for each of its atoms, and seldom by over 0.3. Alloys and other metal-rich compounds of Fe are left out in r²SCAN+U, and one of them might lower the mixture."]}, "run_times": {"this_property": ["r²SCAN single point (12 atoms, 90 k-points, spin-polarised, light settings): 19 s on 4 vCPUs (AMD EPYC).", "r²SCAN single point with exchange couplings (12 atoms, 108 k-points, spin-polarised): 1.9 min on 16 vCPUs (Intel Xeon).", "UppASD, classical Heisenberg Monte Carlo temperature scan with the model's ground state and spin waves (2 spins and 126 couplings per cell, supercells of some thousands of spins): 4.5 min on 2 vCPUs (AMD EPYC).", "Together these used 41 vCPU-minutes."]}}